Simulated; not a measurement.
{"formula": "LaPt3", "space_group": "R-3m", "property": "orbital make-up of the electronic states", "method": {"name": "r²SCAN, with Löwdin's projections of the states", "program": "our DFT code", "known_error": "In our tests on 61 crystals, our DFT code and VASP agreed within 0.05 eV on a centre and 1 point on a share nine times in ten, but another choice of orbitals often changes a share by 10 to 60% of itself, and typically moves a centre by 0.1 eV, or by 0.3 for an early metal's d and 0.7 for a metal's p."}, "notes": ["Our DFT code projects the states on free atoms' orbitals, made orthogonal by Löwdin's method, and our own script averages over energy, so counts and shares are approximate.", "A shell's centre is the mean energy of the middle 80% of its filled states, over all its element's atoms, and its marks are the means around their 10% and 90% points. Its count includes its share of the bonds, so a formally empty shell has one too.", "Energies are from the Fermi level, and states are counted down to −12 eV, or −17 for La 5d. A shell may have gaps between its marks, so its centre is a mean and needn't be a level. Weight in a distant band can pull a mark far out, and the centre too.", "Densities of states are of both spins, and are converged to about 5%, except beside narrow peaks and in dips. Those at the Fermi level are averaged over about 0.1 eV, so beside a steep edge they take in its tail.", "The rest of the states lies in shells that aren't named, such as most elements' outer s, or in no orbital, as between the atoms. Most metals' empty p shells aren't projected on, so their neighbours' counts and shares take in part of that weight.", "The d shell of La is wide enough to take in part of the neighbours' states, so its weight in the filled states and at the Fermi level can be too high.", "The f shell of La is empty in the free atom, so its count is mixed in from other states, and its weight in the filled states and at the Fermi level depends much on the projection.", "These states are calculated without spin–orbit coupling, which would split Pt 5d."], "values": {"filled_shells": {"La 5d": {"electrons_per_atom": 2.1, "centre_eV": -3.4, "lower_mark_eV": -6.0, "upper_mark_eV": -0.8}, "La 4f": {"electrons_per_atom": 0.2, "centre_eV": -2.46, "lower_mark_eV": -4.9, "upper_mark_eV": -0.5}, "Pt 5d": {"electrons_per_atom": 8.9, "centre_eV": -3.38, "lower_mark_eV": -5.5, "upper_mark_eV": -1.2}}, "states_at_the_fermi_level_per_eV_per_atom": 0.8, "mean_states_per_eV_per_atom_in_ranges_from_the_fermi_level": {"−1.5 to 0 eV": 0.76, "−0.3 to 0 eV": 0.72, "0 to 0.3 eV": 0.67, "0 to 1.5 eV": 0.53}, "shares_at_the_fermi_level_percent": {"Pt 5d": 63, "La 5d": 16, "La 4f": 2, "the rest": 18}, "states_at_the_fermi_level_per_eV_per_atom_of_its_element": {"La 5d": 0.51, "La 4f": 0.075, "Pt 5d": 0.67}}, "structure": {"cell": {"a": 5.462, "c": 26.929}, "sites": [["La", "3a", 0, 0, 0], ["La", "6c", 0, 0, 0.1394], ["Pt", "3b", 0, 0, 0.5], ["Pt", "6c", 0, 0, 0.3325], ["Pt", "18h", 0.1654, 0.8346, 0.2494]], "relaxed_in": "r²SCAN", "starting_structure": "a calculated one from the Alexandria database"}, "ground_state": {"method": "r²SCAN", "program": "our DFT code", "energy_above_hull_meV_per_atom": 8, "magnetic_order": "none"}, "notes_on_the_results": {"notes": ["Within 1.5 eV of the Fermi level the density of states, per eV and atom and averaged over about 0.1 eV, is highest (1.34) at −1.40 eV. Within 1.5 eV of the Fermi level it is lowest (0.23) at +0.50 eV."]}, "run_times": {"this_property": ["Our DFT code, r²SCAN single point with density of states (12 atoms, 8×8×8 k-mesh, 14×14×14 k-mesh for the density of states): 44 s on 16 vCPUs (AMD EPYC)."]}}